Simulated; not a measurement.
{"fragment": "CH2N", "formula": "CH2N", "face": "Al₃Ta(110)", "about": "Part of a network of reactions for the thermal atomic layer deposition of Al3Ta on itself. The slab was cut from the crystal at rev-vdW-DF2's lattice (a = 3.846, c = 8.550 Å), and is 8.1 Å thick, with its lowest 57% of atoms held and Al outermost. In rev-vdW-DF2 it had the lowest surface energy of 23 endings of 9 low-index faces that aren't polar, each in its smallest cell, at chemical potentials midway between those of the film's equilibria with its two neighbouring solids. In rev-vdW-DF2's tests of this slab with Cl, CO and an adatom, a finer k-mesh than the energies' moved an energy of adsorption by up to 0.01 eV (0.7%), a wider cell (where the site was the same) by 0.01 eV (0.6%), and more held layers by 0.04 eV (2.3%), where the percentages are of those energies' mean size.", "method": "Plane-wave PAW DFT. rev-vdW-DF2 made the structures and vibrations, from starts that learned potentials proposed, and r²SCAN+rVV10, optB88-vdW and RPBE are single points on those structures. optB88-vdW is close kin to rev-vdW-DF2, so their agreement shows little, and RPBE has no dispersion, so it binds large fragments too weakly. A star marks what is adsorbed. Each fragment is alone in its cell on a clean face, where a film that grows is crowded and rough. Energies are electronic, with no zero-point energy unless they say so. The slab is Al66Ta18, with its lowest 48 atoms held, in a cell of 1.40 nm² by 25 Å, with a dipole correction. Its k-mesh is 2×2 shifted for structures and 3×3 for energies, which are extrapolated from a Gaussian smearing of 0.2 eV. Each energy had a search for lower electronic states. rev-vdW-DF2's also tested for a magnet, and the other methods have spin only where it found one. Free molecules and solids were relaxed in rev-vdW-DF2 too, in cells and meshes of their own, and each method has one cutoff for them and the slab. Atoms count as bonded within 1.22 times the sum of their covalent radii plus 0.1 Å, and hollows of different stacking aren't told apart. Wavenumbers are with the slab held still, so by the reduced mass the stretch of a bond to one of its atoms is too low, by up to about half where that atom is much the lighter.", "search": "The learned potential PET-MAD relaxed 40 starts, which were made by docking it at random sites. It then tried 16 changes to the lowest. Another learned potential relaxed 96 more starts. DFT relaxed 3 of the proposed structures.", "known_errors": ["Against 9 binding energies of H, O and small molecules on Ru, Rh and Ir, derived from measurements, the mean absolute error was 0.33 eV (29% of the mean size) in rev-vdW-DF2, 0.49 (43%) in r²SCAN+rVV10, 0.33 (29%) in optB88-vdW and 0.29 (25%) in RPBE. In rev-vdW-DF2, all of them were too strong. RPBE's error is mostly that of NH₃ and two alkanes, which it binds too weakly or not at all. In rev-vdW-DF2, 7 differences between them of over 0.2 eV (0.61 on average) were 25% off, and 100% had the right sign. So rev-vdW-DF2 missed our pass mark (0.2 eV and 25%, with differences under 50% off and 85% right in sign). Trends between faces are barely tested. No measured case had a halogen, a precursor or a large ligand, or was on Mo or a compound.", "A random 75 early fragments were searched again, about three times as hard and from another seed. In rev-vdW-DF2 that found a state over 0.1 eV lower (3% of a mean formation energy) in 6 of them, by at most 0.8 eV. The larger ones among them had had about 50 to 65 starts on PET-MAD, where later ones have 112."], "formation_energy_eV": {"reaction": "CH4(g) + NH3(g) → CH2N* + 2.5 H2(g)", "rev-vdW-DF2": 0.95, "r²SCAN+rVV10": 1.18, "optB88-vdW": 0.86, "RPBE": 1.79, "range": "0.93 eV, 78% of their mean size (0.32 eV without RPBE)", "signs": "agree"}, "in_rev-vdW-DF2": {"bonded": "C to 1 Ta; N to 2 Al and 1 Ta", "bonds_to_the_slab_Å": {"C1–Ta(s)": [2.46], "N4–Al(s)": [1.88, 1.88], "N4–Ta(s)": [2.34]}, "own_bonds_Å": {"C1–H2": 1.1, "C1–H3": 1.1, "C1–N4": 1.39}, "bader_charge_e": -1.64, "bader_charges_e": {"C1": 0.16, "H2": 0.01, "H3": 0.01, "N4": -1.81}, "work_function_eV": {"clean": 4.01, "with_it": 3.87}, "d_band_centre_of_the_bonded_atoms_when_clean_eV": 0.47, "largest_move_of_a_slab_atom_Å": 0.19, "wavenumbers_cm-1": "189 241 353 408 554 690 914 1145 1184 1427 2932 3009", "poses_and_their_eV_above_it_on_the_structures_mesh": [["C to 1 Ta; N to 2 Al and 1 Ta", 0.0], ["N to 2 Al", 0.14], ["C to 1 Al; N to 2 Al and 1 Ta", 0.35]], "structure_Å": "C1 0.00 0.00 1.32; H2 -0.92 -0.31 1.84; H3 0.92 -0.31 1.84; N4 0.00 1.27 0.76; Ta(s) 0.00 -0.09 -1.14; Al(s) -1.53 2.09 0.04; Al(s) 1.53 2.10 0.04"}, "run_times": ["a search for a fragment's poses with the learned potential PET-MAD (88 atoms): 216 s on 16 vCPUs (Intel Xeon).", "relaxations with a learned potential, and not DFT (88 atoms): 14 s on one shared H100.", "rev-vdW-DF2 relaxation of a slab, 4 runs (84 to 88 atoms): 35 to 124 s each on 16 vCPUs (AMD EPYC).", "rev-vdW-DF2 single point on a slab, with a search for lower electronic states, 3 runs (84 to 88 atoms): 18 to 255 s each on 16 vCPUs (AMD EPYC).", "r²SCAN+rVV10 single point on a slab, with a search for lower electronic states, 2 runs (84 to 88 atoms): 126 to 159 s each on 16 vCPUs (AMD EPYC).", "optB88-vdW single point on a slab, with a search for lower electronic states, 2 runs (84 to 88 atoms): 29 to 52 s each on 16 vCPUs (AMD EPYC).", "RPBE single point on a slab, with a search for lower electronic states, 2 runs (84 to 88 atoms): 28 to 61 s each on 16 vCPUs (AMD EPYC, Intel Xeon).", "rev-vdW-DF2 force constants of an adsorbate by finite differences in the DFT code (88 atoms): 359 s on 16 vCPUs (AMD EPYC)."]}